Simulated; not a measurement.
{"formula": "Y4GeAsS2", "space_group": "P2/m", "property": "orbital make-up of the electronic states", "method": {"name": "r²SCAN, with Löwdin's projections of the states", "program": "our DFT code", "known_error": "In our tests on 61 crystals, our DFT code and VASP agreed within 0.05 eV on a centre and 1 point on a share nine times in ten, but another choice of orbitals often changes a share by 10 to 60% of itself, and typically moves a centre by 0.1 eV, or by 0.3 for an early metal's d and 0.7 for a metal's p."}, "notes": ["Our DFT code projects the states on free atoms' orbitals, made orthogonal by Löwdin's method, and our own script averages over energy, so counts and shares are approximate.", "A shell's centre is the mean energy of the middle 80% of its filled states, over all its element's atoms, and its marks are the means around their 10% and 90% points. Its count includes its share of the bonds, so a formally empty shell has one too.", "Energies are from the Fermi level, and states are counted down to −17 eV. A shell may have gaps between its marks, so its centre is a mean and needn't be a level. Weight in a distant band can pull a mark far out, and the centre too.", "Densities of states are of both spins, and are converged to about 5%, except beside narrow peaks and in dips. Those at the Fermi level are averaged over about 0.1 eV, so beside a steep edge they take in its tail.", "The rest of the states lies in shells that aren't named, such as most elements' outer s, or in no orbital, as between the atoms. Most metals' empty p shells aren't projected on, so their neighbours' counts and shares take in part of that weight.", "The d shell of Y is wide enough to take in part of the neighbours' states, so its weight in the filled states and at the Fermi level can be too high."], "structure": {"cell": {"a": 6.97, "b": 4.049, "c": 7.011, "beta": 109.58}, "sites": [["Y", "2m", 0.2468, 0, 0.752], ["Y", "2n", 0.2466, 0.5, 0.2465], ["Ge", "1a", 0, 0, 0], ["As", "1f", 0, 0.5, 0.5], ["S", "1e", 0.5, 0.5, 0], ["S", "1g", 0.5, 0, 0.5]], "relaxed_in": "r²SCAN", "starting_structure": "a calculated one from the Alexandria database"}, "values": {"filled_shells": {"Y 4d": {"electrons_per_atom": 2.0, "centre_eV": null, "lower_mark_eV": null, "upper_mark_eV": -0.8}, "Ge 4s": {"electrons_per_atom": 1.3, "centre_eV": -8.4, "lower_mark_eV": -8.6, "upper_mark_eV": -7.3}, "Ge 4p": {"electrons_per_atom": 3.3, "centre_eV": -1.88, "lower_mark_eV": -3.5, "upper_mark_eV": -1.1}, "As 4s": {"electrons_per_atom": 1.5, "centre_eV": -11.25, "lower_mark_eV": -11.4, "upper_mark_eV": -10.8}, "As 4p": {"electrons_per_atom": 3.9, "centre_eV": -3.11, "lower_mark_eV": -4.2, "upper_mark_eV": -2.1}, "S 3p": {"electrons_per_atom": 4.7, "centre_eV": -5.01, "lower_mark_eV": -5.8, "upper_mark_eV": -3.9}}, "states_at_the_fermi_level_per_eV_per_atom": 0.21, "mean_states_per_eV_per_atom_in_ranges_from_the_fermi_level": {"−1.5 to 0 eV": 0.23, "−0.3 to 0 eV": 0.19, "0 to 0.3 eV": 0.28, "0 to 1.5 eV": 0.41}, "shares_at_the_fermi_level_percent": {"Y 4d": 79, "Ge 4p": 6, "S 3p": 5, "As 4p": 4, "the rest": 5}, "states_at_the_fermi_level_per_eV_per_atom_of_its_element": {"Y 4d": 0.33, "Ge 4s": 0.001, "Ge 4p": 0.11, "As 4s": 0.002, "As 4p": 0.063, "S 3p": 0.046}}, "ground_state": {"method": "r²SCAN", "program": "our DFT code", "energy_above_hull_meV_per_atom": 15, "magnetic_order": "none"}, "notes_on_the_results": {"notes": ["Part of Y 4d lies far down, among the s bands, which pull its lower mark down to −9.5 eV, and can pull its centre too, which comes out at −3.47 eV, so neither is given as a value.", "Within 1.5 eV of the Fermi level the density of states, per eV and atom and averaged over about 0.1 eV, is highest (0.62) at the lower end of that range. Within 1.5 eV of the Fermi level it is lowest (0.084) at −0.70 eV."]}, "run_times": {"this_property": ["Our DFT code, r²SCAN single point with density of states (8 atoms, 324 k-points, 1,600-point k-mesh for the density of states): 27 s on 16 vCPUs (AMD EPYC)."]}}